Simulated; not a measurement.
{"formula": "MgNb3O8", "space_group": "Cm", "property": "relaxed structure and formation energy", "method": {"name": "r²SCAN", "program": "dft", "known_error": "On oxides and halides in our tests, it missed measured formation enthalpies by 0.07 eV per atom and volumes by 1% on average. Its competing phases and elements may have used any of our builds. Put on one zero, their energies agreed within 0.13 meV per atom in nine of ten, but about one magnetic run in fifty ended in another state."}, "notes": ["A learned potential took the relaxation's first steps, and DFT finished it. No distortion of lower symmetry was looked for, except any that an order of spins or orbitals brings, so the crystal may be unstable against one.", "The hull is built from a list of measured and predicted phases of these elements, in the same method. Most of those were relaxed by a learned potential and then loosely by DFT, which in a few left the potential's cell as it was.", "In our tests the cohesive energies of 22 transition metals missed by 0.4 eV per atom on average, and a compound carries its elements' errors in proportion.", "A label such as Nb1 counts that element's sites, in the structure's order.", "The formation energy is relative to hcp Mg, bcc Nb and O₂ molecules.", "Our list of phases has no other structure of this formula, so none was compared.", "Its gap is called direct or indirect in the zone of the magnetic cell, which is twice as large as the crystal's primitive cell and folds its bands.", "r²SCAN can choose the wrong magnetic order, or give one to a crystal that really has none."], "caution": "Some of these results are doubtful; see the notes after them.", "values": {"formation_energy_eV_per_atom": -2.887, "energy_above_hull_meV_per_atom": 56, "cohesive_energy_eV_per_atom": 6.53, "band_gap_eV": 0.15, "gap_is_direct": false, "least_direct_gap_eV": 0.18, "density_g_per_cm3": 4.48, "volume_Å3_per_atom": 13.32, "magnetic_order": "antiferromagnetic", "kind_of_order_is_decided_in_this_method": true, "net_moment_μB_per_formula_unit": 0.0, "dimensions_of_bonding": 3, "is_polar": true, "nearest_neighbours_Å": {"Nb–O": 1.76, "Mg–O": 1.97}, "neighbours": {"Mg": "6 O at 1.97 to 2.29 Å [MgO₆ octahedron, uneven bonds, angles 76 to 104°]", "Nb1, Nb2 and Nb3": "6 O at 1.76 to 2.33 Å [NbO₆ octahedron, uneven bonds, angles 72 to 108°]", "O1": "1 Nb at 1.76 Å and 1 Mg at 1.97 Å", "O2": "2 Nb at 1.85 and 2.29 Å and 1 Mg at 2.05 Å", "O3": "3 Nb (1 at 1.93, 1 at 1.97 and 1 at 2.33 Å, the nearest two 154° apart)", "O4": "2 Nb at 1.89 and 1.92 Å (171° apart)", "O5": "2 Mg at 2.08 Å and 2 Nb at 2.09 and 2.12 Å", "O6": "3 Nb (2 at 2.02 and 1 at 2.10 Å)", "O7": "2 Nb at 1.99 Å (160° apart) and 1 Mg at 2.20 Å", "O8": "3 Nb (2 at 2.02 and 1 at 2.15 Å) and 1 Mg at 2.29 Å"}, "shortest_distances_of_other_pairs_Å": {"Nb–Nb": 3.18, "Mg–Nb": 3.21, "Mg–Mg": 3.92}, "lowest_mixture_of_other_formulas": [{"formula": "MgNb2O6", "space_group": "Pbcn", "share_of_atoms": 0.75, "formation_energy_eV_per_atom": -2.993, "structure_is_from": "the Materials Project"}, {"formula": "NbO2", "space_group": "I4_1/a", "share_of_atoms": 0.25, "formation_energy_eV_per_atom": -2.793, "structure_is_from": "the Materials Project"}], "energy_above_that_mixture_meV_per_atom": 56}, "structure": {"cell": {"a": 12.598, "b": 3.922, "c": 6.759, "beta": 106.79}, "sites": [["Mg", "2a", 0, 0, 0], ["Nb", "2a", 0.0941, 0, 0.5756], ["Nb", "2a", 0.301, 0, 0.0161], ["Nb", "2a", 0.3999, 0, 0.6035], ["O", "2a", 0.061, 0, 0.3036], ["O", "2a", 0.1474, 0, 0.9294], ["O", "2a", 0.2541, 0, 0.6559], ["O", "2a", 0.3394, 0, 0.3124], ["O", "2a", 0.4478, 0, 0.9309], ["O", "2a", 0.5684, 0, 0.6151], ["O", "2a", 0.8271, 0, 0.0106], ["O", "2a", 0.9385, 0, 0.6456]], "relaxed_in": "r²SCAN", "before_relaxation": {"source": "a calculated one from the Alexandria database", "space_group": "Cm", "cell": {"a": 12.922, "b": 3.946, "c": 6.867, "beta": 107.05}, "sites": [["Mg", "2a", 0, 0, 0], ["Nb", "2a", 0.094, 0, 0.5754], ["Nb", "2a", 0.2993, 0, 0.0181], ["Nb", "2a", 0.3957, 0, 0.6049], ["O", "2a", 0.0613, 0, 0.3026], ["O", "2a", 0.1467, 0, 0.9298], ["O", "2a", 0.2523, 0, 0.6557], ["O", "2a", 0.3356, 0, 0.3135], ["O", "2a", 0.4456, 0, 0.9304], ["O", "2a", 0.5612, 0, 0.6097], ["O", "2a", 0.8277, 0, 0.0133], ["O", "2a", 0.9393, 0, 0.6411]]}}, "notes_on_the_results": {"notes": ["Through its 6 O, Mg shares edges with 5 Nb, and corners with 2 Mg (Mg–O–Mg 141°) and 2 Nb. Through its 6 O, Nb1 shares edges with 1 Mg and 3 Nb, and corners with 1 Mg and 3 Nb (Nb–O–Nb 153 to 154°). Through its 6 O, Nb2 shares edges with 2 Mg and 2 Nb, and corners with 1 Mg and 3 Nb (Nb–O–Nb 160 to 171°). Through its 6 O, Nb3 shares edges with 2 Mg and 3 Nb, and corners with 4 Nb (Nb–O–Nb 152 to 171°).", "The relaxed crystal is itself among the listed phases, one from Alexandria.", "In r²SCAN, a gap as narrow as this crystal's is often half the real one, or less."]}, "run_times": {"relaxation_and_ground_state": ["The learned potential PET-MAD, first guess at the structure, which DFT may not use (12 atoms): 30 s on 4 vCPUs (AMD EPYC).", "r²SCAN single point, 2 runs (12 atoms): 14 s (200 k-points, light settings) and 16 s (72 k-points, spin-polarised) on 4 vCPUs (AMD EPYC).", "r²SCAN single point, 18 runs: from 7 s (12 atoms, 200 k-points, spin-polarised, light settings) to 1.8 min (24 atoms, 320 k-points, spin-polarised) on 16 vCPUs, summing to 7.5 min.", "r²SCAN relaxation, 3 runs: from 24 s (12 atoms, 240 k-points, 8 steps) to 35 s (24 atoms, 72 k-points, spin-polarised, 6 steps) on 16 vCPUs, summing to 86 s.", "r²SCAN single point with band energies, 4 runs (24 atoms, 320 k-points, spin-polarised): from 63 s (bands at 15 k-points) to 2.2 min (bands at 198 k-points) on 16 vCPUs (AMD EPYC), summing to 6.6 min.", "Together these used 4.2 vCPU-hours."]}}